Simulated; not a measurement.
{"formula": "Na3Si17", "space_group": "Fd-3m", "property": "sound speeds, the Debye temperature, and rough estimates of the thermal conductivity", "method": {"name": "Christoffel's equation for sound, starting from the crystal as relaxed in PBE+D3", "program": "dft", "run_in": "PBE+D3", "by_quantity": ["Debye temperature, longitudinal speed of sound, transverse speed of sound: PBE+D3, from the elastic constants"], "in_general": "The elastic constants, from strained cells in the ground state's own method, give the speeds and the Debye temperature. Cahill's model gives the conductivity of a glass, and Slack's formula a rough one for the crystal, with no scattering calculated and the anharmonicity guessed from Poisson's ratio. In our test on 51 measured crystals, with r²SCAN's elastic constants, Slack's was typically off by a factor of 2.6, either way. The ground state's own program gives the stresses. Our own scripts fit the elastic constants to them, and apply the published formulas."}, "caution": "Some of these results are doubtful; see the notes after them.", "structure": {"origin_choice": 2, "cell": {"a": 14.633}, "sites": [["Na", "8a", 0.125, 0.125, 0.125], ["Na", "16d", 0.5, 0.5, 0.5], ["Si", "8b", 0.375, 0.375, 0.375], ["Si", "32e", 0.2819, 0.2819, 0.2819], ["Si", "96g", 0.0674, 0.0674, 0.8714]], "relaxed_in": "PBE+D3", "starting_structure": "a measured one from the Crystallography Open Database"}, "values": {"longitudinal_sound_speed_of_a_polycrystal_in_km/s": 7.8, "shear_sound_speed_of_a_polycrystal_in_km/s": 4.4, "Debye_mean_of_the_sound_speeds_in_km/s": 4.9, "highest_sound_speed_in_any_direction_in_km/s": 7.8, "lowest_sound_speed_in_any_direction_in_km/s": 4.4, "acoustic_impedance_of_a_polycrystal_in_MRayl": 18.1, "Debye_temperature_from_the_elastic_constants_in_K": 541, "least_lattice_thermal_conductivity_at_300_K_by_Cahill's_model_in_W/(m_K)": 1.04, "lattice_thermal_conductivity_at_300_K_by_Slack's_formula_in_W/(m_K)": null}, "notes_on_the_results": {"notes": ["Sound, from the elastic constants by the DFT code's PBE+D3: in a polycrystal 7.80 km/s lengthwise and 4.40 in shear, from a bulk modulus of 80.9 GPa, a shear modulus of 44.9 GPa and a density of 2.32 g/cm³. Its acoustic impedance is 18.1 MRayl.", "The three waves' speeds in km/s are 7.79, 4.41 and 4.41 along a. Over all directions they range from 4.40 to 7.80.", "Debye temperature: 541 K, from a mean speed of 4.90 km/s, which is over the single crystal's directions and weights the slowest waves most.", "Cahill's model gives 1.04 W/(m K) at 300 K for the conductivity that its lattice would have as a glass, which is roughly the least that it could have.", "In PBE+D3 it is a metal, whose electrons carry and scatter heat, so Slack's estimate is left out.", "A strain moves atoms by up to 0.22 Å, so a constant may depend on the strain's size."]}, "run_times": {"this_calculation": ["PBE+D3 relaxation in a fixed cell for the elastic constants, 7 runs (40 atoms, 7×7×7 k-mesh): from 11 s (2 steps) to 4.3 min (8 steps) on 16 vCPUs, summing to 12 min.", "PBE+D3 single point for the elastic constants (40 atoms, 7×7×7 k-mesh): 7 s on 16 vCPUs (AMD EPYC).", "Together these used 3.1 vCPU-hours."]}}